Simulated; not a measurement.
{"formula": "Cu2ZrIn", "space_group": "Fm-3m", "property": "orbital make-up of the electronic states", "method": {"name": "r²SCAN, with Löwdin's projections of the states", "program": "our DFT code", "known_error": "In our tests on 61 crystals, our DFT code and VASP agreed within 0.05 eV on a centre and 1 point on a share nine times in ten, but another choice of orbitals often changes a share by 10 to 60% of itself, and typically moves a centre by 0.1 eV, or by 0.3 for an early metal's d and 0.7 for a metal's p."}, "notes": ["Our DFT code projects the states on free atoms' orbitals, made orthogonal by Löwdin's method, and our own script averages over energy, so counts and shares are approximate.", "A shell's centre is the mean energy of the middle 80% of its filled states, over all its element's atoms, and its marks are the means around their 10% and 90% points. Its count includes its share of the bonds, so a formally empty shell has one too.", "Energies are from the Fermi level, and states are counted down to −12 eV, or −17 for Zr 4d, In 5s and In 5p. A shell may have gaps between its marks, so its centre is a mean and needn't be a level. Weight in a distant band can pull a mark far out, and the centre too.", "Densities of states are of both spins, and are converged to about 5%, except beside narrow peaks and in dips. Those at the Fermi level are averaged over about 0.1 eV, so beside a steep edge they take in its tail.", "The rest of the states lies in shells that aren't named, such as most elements' outer s, or in no orbital, as between the atoms. Most metals' empty p shells aren't projected on, so their neighbours' counts and shares take in part of that weight.", "These states are calculated without spin–orbit coupling, which would split In 5p."], "structure": {"cell": {"a": 6.386}, "sites": [["Cu", "8c", 0.25, 0.25, 0.25], ["Zr", "4a", 0, 0, 0], ["In", "4b", 0.5, 0.5, 0.5]], "relaxed_in": "r²SCAN", "starting_structure": "a measured one from the Crystallography Open Database"}, "values": {"filled_shells": {"Cu 3d": {"electrons_per_atom": 9.7, "centre_eV": -3.76, "lower_mark_eV": -4.5, "upper_mark_eV": -2.9}, "Zr 4d": {"electrons_per_atom": 3.4, "centre_eV": -2.73, "lower_mark_eV": -5.8, "upper_mark_eV": -0.6}, "In 5s": {"electrons_per_atom": 1.2, "centre_eV": -7.04, "lower_mark_eV": -8.8, "upper_mark_eV": -3.0}, "In 5p": {"electrons_per_atom": 2.8, "centre_eV": -3.47, "lower_mark_eV": -6.1, "upper_mark_eV": -1.1}}, "states_at_the_fermi_level_per_eV_per_atom": 0.32, "mean_states_per_eV_per_atom_in_ranges_from_the_fermi_level": {"−1.5 to 0 eV": 0.36, "−0.3 to 0 eV": 0.29, "0 to 0.3 eV": 0.39, "0 to 1.5 eV": 0.63}, "shares_at_the_fermi_level_percent": {"Zr 4d": 59, "In 5p": 15, "Cu 3d": 12, "In 5s": 1, "the rest": 14}, "states_at_the_fermi_level_per_eV_per_atom_of_its_element": {"Cu 3d": 0.075, "Zr 4d": 0.75, "In 5s": 0.009, "In 5p": 0.19}}, "ground_state": {"method": "r²SCAN", "program": "our DFT code", "energy_above_hull_meV_per_atom": 0, "magnetic_order": "none"}, "notes_on_the_results": {"notes": ["Within 1.5 eV of the Fermi level the density of states, per eV and atom and averaged over about 0.1 eV, is highest (1.51) at +1.30 eV. Within 1.5 eV of the Fermi level it is lowest (0.20) at −0.50 eV."]}, "run_times": {"this_property": ["Our DFT code, r²SCAN single point with density of states (4 atoms, 10×10×10 k-mesh, 18×18×18 k-mesh for the density of states): 7 s on 4 vCPUs (AMD EPYC)."]}}